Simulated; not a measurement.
{"formula": "Ta3Ni7", "space_group": "P-1", "property": "Bader charges", "method": {"name": "r²SCAN, with Bader's analysis of the density", "program": "our DFT code", "known_error": "In our tests on over 100 crystals, our DFT code's and VASP's mean charges of an element differed by 0.01 e in the median, and by about 0.3 e at most, in perchlorates, where our DFT code's match a calculation with all the electrons."}, "notes": ["Sites are numbered by element in the order of the structure's list, and are given only where an element's atoms differ by 0.05 e or more.", "A Bader charge is not an oxidation state: in a salt it's usually smaller, and in an alloy it also counts how the atoms share the space.", "Our own script averages the atoms' charges, and gives any maximum of the density on a bond between two like atoms of a non-metal or metalloid to those atoms.", "Electrons between the atoms, as in an electride, count as an atom's unless the density has a maximum there.", "The values leave out spin–orbit coupling."], "values": {"mean_charges_e": {"Ta": 1.32, "Ni": -0.56}, "charges_of_unlike_sites_e": {"Ta1": 1.35, "Ta2": 1.26, "Ta3": 1.34, "Ni1": -0.65, "Ni2": -0.66, "Ni3": -0.44, "Ni4": -0.51, "Ni5": -0.55, "Ni6": -0.55, "Ni7": -0.65, "Ni8": -0.6}, "mean_basin_volumes_Å3": {"Ta": 13.1, "Ni": 12.2}}, "structure": {"cell": {"a": 6.278, "b": 6.41, "c": 7.443, "alpha": 103.16, "beta": 104.4, "gamma": 112.9}, "sites": [["Ta", "2i", 0.0066, 0.2247, 0.3576], ["Ta", "2i", 0.3435, 0.4712, 0.1271], ["Ta", "2i", 0.3948, 0.0503, 0.2728], ["Ni", "1a", 0, 0, 0], ["Ni", "1h", 0.5, 0.5, 0.5], ["Ni", "2i", 0.058, 0.2041, 0.767], ["Ni", "2i", 0.1162, 0.6735, 0.9591], ["Ni", "2i", 0.2282, 0.6815, 0.3998], ["Ni", "2i", 0.2602, 0.5584, 0.7041], ["Ni", "2i", 0.3176, 0.1296, 0.5906], ["Ni", "2i", 0.3983, 0.1192, 0.9401]], "relaxed_in": "r²SCAN", "starting_structure": "a calculated one from the Open Quantum Materials Database"}, "ground_state": {"method": "r²SCAN", "program": "our DFT code", "energy_above_hull_meV_per_atom": 21, "magnetic_order": "none"}, "run_times": {"this_property": ["Our DFT code, r²SCAN single point with Bader charges (20 atoms, 384 k-points): 1.8 min on 16 vCPUs (Intel Xeon)."]}}